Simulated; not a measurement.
{"formula": "Mo15Se19", "space_group": "P6_3/m", "property": "Bader charges", "method": {"name": "r²SCAN, with Bader's analysis of the density", "program": "our DFT code", "known_error": "In our tests on over 100 crystals, our DFT code's and VASP's mean charges of an element differed by 0.01 e in the median, and by about 0.3 e at most, in perchlorates, where our DFT code's match a calculation with all the electrons."}, "notes": ["Sites are numbered by element in the order of the structure's list, and are given only where an element's atoms differ by 0.05 e or more.", "A Bader charge is not an oxidation state: in a salt it's usually smaller, and in an alloy it also counts how the atoms share the space.", "Our own script averages the atoms' charges, and gives any maximum of the density on a bond between two like atoms of a non-metal or metalloid to those atoms.", "Electrons between the atoms, as in an electride, count as an atom's unless the density has a maximum there."], "structure": {"cell": {"a": 9.614, "c": 19.773}, "sites": [["Mo", "6h", 0.1684, 0.5119, 0.25], ["Mo", "12i", 0.018, 0.1674, 0.0591], ["Mo", "12i", 0.1838, 0.6842, 0.1342], ["Se", "4e", 0, 0, 0.1608], ["Se", "4f", "1/3", "2/3", 0.0322], ["Se", "6h", 0.0352, 0.6897, 0.25], ["Se", "12i", 0.0054, 0.373, 0.1444], ["Se", "12i", 0.0308, 0.3246, 0.5476]], "relaxed_in": "r²SCAN", "starting_structure": "a calculated one from the Materials Project"}, "values": {"mean_charges_e": {"Mo": 0.84, "Se": -0.66}, "charges_of_unlike_sites_e": {"Mo1": 0.72, "Mo2": 0.88, "Mo3": 0.85, "Se1": -0.54, "Se2": -0.56, "Se3": -0.69, "Se4": -0.7, "Se5": -0.68}, "mean_basin_volumes_Å3": {"Mo": 14.1, "Se": 28.8}}, "ground_state": {"method": "r²SCAN", "program": "our DFT code", "energy_above_hull_meV_per_atom": 47, "magnetic_order": "none"}, "notes_on_the_results": {"notes": ["The basins leave out 4% of the cell, where the density is under 0.001 electrons per bohr³."]}, "run_times": {"this_property": ["Our DFT code, r²SCAN single point with Bader charges (68 atoms, 75 k-points): 2.0 min on 16 vCPUs (AMD EPYC)."]}}